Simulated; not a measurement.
{"formula": "VPt2", "space_group": "Immm", "property": "relaxed structure and ground state", "method": {"name": "SCAN", "program": "VASP 6.6.1", "in_general": "The crystal is relaxed with density functional theory in VASP, a plane-wave PAW code, using SCAN, a meta-GGA functional, with spin. DFT starts from a learned potential's guess (PET-MAD or PET-OMat) where that lies near the starting structure, and from the starting structure too where the guess goes far. A few collinear magnetic orders are tried wherever a moment survives, and the relaxation keeps the starting symmetry unless such an order lowers it. All this is at 0 K, for perfectly ordered crystals, without zero-point energy, spin–orbit coupling, a Hubbard U or long-range dispersion forces. VASP gives the energies, forces and stresses, and our own optimiser moves the atoms and the cell, with the stress corrected for the finite cutoff."}, "structure": {"cell": {"a": 2.699, "b": 3.808, "c": 8.295}, "sites": [["V", "2a", 0, 0, 0], ["Pt", "4i", 0, 0, 0.3384]], "relaxed_in": "SCAN", "starting_structure": "a measured one from the Crystallography Open Database", "before_relaxation": {"space_group": "Immm", "cell": {"a": 2.73, "b": 3.8, "c": 8.323}, "sites": [["V", "2a", 0, 0, 0], ["Pt", "4i", 0, 0, 0.341]]}}, "values": {"volume_Å3_per_atom": 14.21, "density_g_per_cm3": 17.18, "formation_energy_eV_per_atom": -0.729, "band_gap_eV": 0.0, "magnetic_order": "antiferromagnetic", "net_spin_moment_μB_per_formula_unit": 0.0, "largest_atomic_spin_moment_μB": 0.98}, "measured": ["Measured at an unlisted temperature: a = 2.730 Å, b = 3.800 Å and c = 8.323 Å (Giessen and Grant, Journal of the Less-Common Metals 8, 114, 1965; COD 1538092). The relaxed volume is 1.3% smaller. In the measured cell, the relaxed fractional coordinates put every atom within 0.03 Å of its measured place."], "notes_on_the_results": {"notes": ["Relaxed VPt₂: space group Immm, 3 atoms in the primitive cell, 14.21 Å³ per atom, 17.18 g/cm³", "Neighbours: V has 10 Pt (8 at 2.69 and 2 at 2.81 Å) and 2 V at 2.70 Å [cuboctahedron]. Pt has 7 Pt (1 at 2.68, 2 at 2.70 and 4 at 2.76 Å) and 5 V (4 at 2.69 and 1 at 2.81 Å) [cuboctahedron].", "Formation energy: −0.729 eV per atom, from bcc V (space group Im-3m, ferromagnetic in SCAN, unlike the real metal) and fcc Pt (space group Fm-3m, ferromagnetic in SCAN, unlike the real metal).", "Magnetism: antiferromagnetic, with no net moment. Spins are opposed in all of the V–V pairs at 2.70 Å and in all at 3.81 Å. The spins form alternating (110) layers, 2.2 Å apart. The moments within atomic spheres, whose radii are about 0.4 of each atom's shortest bond and so grow with it, are V ±0.98, Pt ±0.05 μB. A first search missed these moments, which only some starts reach. DFT often gives such a metal moments that the real one lacks, so these may not be real.", "This is the lowest state found from eight collinear starts. On the structure relaxed from parallel spins, rougher runs with fewer k-points give the states these energies in meV per V, by the share of V–V pairs that are opposed: this order (all at 2.70 Å, all at 3.77 Å and half at 4.76 Å), −37; all at 2.70 Å, none at 3.77 Å and half at 4.76 Å, −19.8; no moments, 0. With each relaxed and with the full k-points, this state lies 39 meV per V below the state without moments.", "Band gap (SCAN): none, so it is a metal. The density of states at the Fermi level, averaged over about 0.1 eV, is 0.51 per eV per atom."]}, "run_times": {"this_calculation": ["VASP, SCAN single point, 11 runs (light settings): from 76 s (3 atoms, 120 k-points, spin-polarised) to 61 min (6 atoms, 288 k-points, spin-polarised) on 4 vCPUs, summing to 1.8 h.", "VASP, SCAN single point (6 atoms, 576 k-points, spin-polarised): 11 min on 16 vCPUs (Intel Xeon).", "The learned potential PET-OMat, finite-difference Hessian to precondition DFT's relaxation, 7 runs: from 7 s to 13 s (both of those: 3 atoms) on 4 vCPUs, summing to 64 s.", "VASP, SCAN relaxation, 6 runs: from 3.6 min (3 atoms, 480 k-points, 4 steps) to 29 min (3 atoms, 2,560 k-points, spin-polarised, 3 steps) on 16 vCPUs, summing to 84 min.", "VASP, SCAN relaxation (6 atoms, 576 k-points, spin-polarised, 3 steps): 21 min on 32 vCPUs (AMD EPYC).", "VASP, SCAN single point with band energies (6 atoms, 576 k-points, bands at 402 k-points, spin-polarised): 28 min on 16 vCPUs (Intel Xeon).", "Together these used 52 vCPU-hours."]}}